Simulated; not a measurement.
{"formula": "La2CuAu", "space_group": "Pmn2_1", "property": "Bader charges", "method": {"name": "r²SCAN, with Bader's analysis of the density", "program": "our DFT code", "known_error": "In our tests on over 100 crystals, our DFT code's and VASP's mean charges of an element differed by 0.01 e in the median, and by about 0.3 e at most, in perchlorates, where our DFT code's match a calculation with all the electrons."}, "notes": ["Sites are numbered by element in the order of the structure's list, and are given only where an element's atoms differ by 0.05 e or more.", "A Bader charge is not an oxidation state: in a salt it's usually smaller, and in an alloy it also counts how the atoms share the space.", "Our own script averages the atoms' charges, and gives any maximum of the density on a bond between two like atoms of a non-metal or metalloid to those atoms.", "Electrons between the atoms, as in an electride, count as an atom's unless the density has a maximum there.", "The values leave out spin–orbit coupling."], "caution": "The crystal's structure or ground state is in some doubt; see the notes after the results.", "structure": {"cell": {"a": 4.754, "b": 7.66, "c": 5.803}, "sites": [["La", "2a", 0, 0.0671, 0], ["La", "2a", 0, 0.5665, 0.2447], ["Cu", "2a", 0, 0.2139, 0.4989], ["Au", "2a", 0, 0.7132, 0.7463]], "relaxed_in": "r²SCAN", "starting_structure": "a calculated one from the Open Quantum Materials Database"}, "values": {"mean_charges_e": {"La": 1.3, "Cu": -0.98, "Au": -1.62}, "charges_of_unlike_sites_e": {"La1": 1.26, "La2": 1.34}, "mean_basin_volumes_Å3": {"La": 25.3, "Cu": 23.9, "Au": 31.2}}, "ground_state": {"method": "r²SCAN", "program": "our DFT code", "energy_above_hull_meV_per_atom": 12, "magnetic_order": "none"}, "notes_on_the_results": {"notes": ["The remaining notes are on the crystal's structure and ground state.", "Learned potentials relaxed some other structures of this formula and put them higher, and DFT didn't calculate them, so one may still be lower."]}, "run_times": {"this_property": ["Our DFT code, r²SCAN single point with Bader charges (8 atoms, 420 k-points): 64 s on 4 vCPUs (AMD EPYC)."]}}